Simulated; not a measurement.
{"formula": "CaNb2O6", "space_group": "Pbam", "property": "electric field gradients and quadrupole couplings", "method": {"name": "r²SCAN", "program": "dft", "known_error": "In our tests on 74 crystals, 83 quadrupole couplings of various elements lay typically 10% from the measured ones, and within 25% four times in five, though small ones can be far off."}, "notes": ["The gradients are for atoms at rest. Vzz is the tensor's principal value of largest size. A coupling is the size of eQVzz/h, for the isotope's tabulated quadrupole moment Q (Stone, IAEA, INDC(NDS)-0833, 2021). A site's number counts its element's sites in the structure's order.", "The remaining notes are on the crystal's structure and ground state.", "In a wide-gap oxide of Ti, V, Nb, Ta, Mo or W, the gap in r²SCAN is typically 0 to 15% below the measured edge of absorption, by our tests."], "caution": "Some of these results are doubtful; see the notes after them.", "values": {"sites": {"Ca": {"Vzz_1e21_V_per_m2": 5.1, "asymmetry": 0.06, "isotope": "43Ca", "quadrupole_coupling_size_MHz": 5.03, "highest_NQR_line_MHz": 1.08}, "Nb": {"Vzz_1e21_V_per_m2": 5.37, "asymmetry": 0.8, "Vzz_axis": "at 28° to its shortest bond (to O)", "isotope": "93Nb", "quadrupole_coupling_size_MHz": 41.6, "highest_NQR_line_MHz": 6.56}, "O1": {"Vzz_1e21_V_per_m2": 3.41, "asymmetry": 0.3, "isotope": "17O", "quadrupole_coupling_size_MHz": 2.11, "highest_NQR_line_MHz": 0.622}, "O2": {"Vzz_1e21_V_per_m2": 1.12, "asymmetry": 0.81, "isotope": "17O", "quadrupole_coupling_size_MHz": 0.695, "highest_NQR_line_MHz": 0.19}, "O3": {"Vzz_1e21_V_per_m2": 0.89, "asymmetry": 0.82, "isotope": "17O", "quadrupole_coupling_size_MHz": 0.552, "highest_NQR_line_MHz": 0.15}}}, "structure": {"cell": {"a": 5.53, "b": 11.225, "c": 3.792}, "sites": [["Ca", "2a", 0, 0, 0], ["Nb", "4h", 0.0399, 0.3578, 0.5], ["O", "4g", 0.1126, 0.3764, 0], ["O", "4h", 0.1068, 0.7888, 0.5], ["O", "4h", 0.2322, 0.5375, 0.5]], "relaxed_in": "r²SCAN", "starting_structure": "a guess, made by putting other elements into another crystal's structure, and relaxing or resizing it with learned potentials"}, "ground_state": {"method": "r²SCAN", "program": "dft", "energy_above_hull_meV_per_atom": 61, "magnetic_order": "none"}, "notes_on_the_results": {"notes": ["By Löwdin's projections, Nb's d orbitals hold 3.05 electrons, and dxy + dx²−y² − (dxz + dyz)/2 − dz² is 0.00, with z along the axis of Vzz. These counts move charge from anions to cations, so they compare only between sites with like neighbours, and to about 0.03 electron. A positive imbalance makes Vzz more positive, but uneven p orbitals, which aren't counted, often outweigh it.", "Where the asymmetry is near 1, Vzz's sign and axis say little.", "The remaining notes are on the crystal's structure and ground state.", "The crystal lies 61 meV per atom above another structure of this formula, a measured one (COD 9000191) in space group Pbcn."]}, "run_times": {"this_property": ["r²SCAN single point with electric field gradients (18 atoms, 180 k-points): 16 s on 4 vCPUs (AMD EPYC).", "r²SCAN single point (18 atoms, 180 k-points): 22 s on 4 vCPUs (AMD EPYC).", "Together these used 2.5 vCPU-minutes."]}}